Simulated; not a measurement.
{"subject": "A step of wet etching: the Si–O bond of Si(OSiH₃)(OH)₂–OSiH₃, attacked in water by H₃PO₄ with H₃O⁺, with 3 further water molecules", "context": "The cluster is a free molecule that stands for one site of SiO₂, with no lattice to hold it. The etchant is met in hot phosphoric acid. Clusters and etchants are crossed systematically, so this needn't be a workable etch, and one step's rate isn't a film's etch rate.", "cluster_smiles": "O[Si:1](O)(O[SiH3])[O:2][SiH3]", "etchant_smiles": "[OH:3]P(O)(O)=O.[OH3+]", "numbered_atoms": "1 is the centre, 2 leaves it, and 3 or an atom like it attacks. Protons on N, O, S and halogens are free to move, so the names are of the starting forms.", "total_charge": 1, "method": {"search": "A learned potential (OrbMol-v2), with a correction for the solvent that we fitted to DFT, searched at random for the complexes, intermediates and saddles, with protons passing directly or by way of the other molecules. It kept only paths on which the named etchant breaks the named bond, though a water may bind the centre too, and which leave the cluster's other bonds whole. So an attack by another of the molecules, on another bond or on a capping group may be faster. Most of that search ran on a quicker network that we taught to copy the potential, which then refined the lowest. All structures are closed shells, so no path by way of radicals, or of the solid's own electrons and holes, was searched.", "structures_and_vibrations": "B3LYP-D4 in PySCF, in a C-PCM continuum of water with SMD's radii (but at least 2 Å for metals), then converged the lowest candidates, followed each saddle downhill to both its ends by relaxations in short steps, and gave the vibrations, by differences of its forces. Its basis is def2-SVP on H to F, and def2-TZVP on heavier atoms without the main groups' f functions, with diffuse functions on N, chalcogens and halogens. Every structure, vibration and energy here is from DFT or beyond. ", "energies": "Final energies are single points by PySCF, in the def2-TZVPD basis with density fitting, in SMD's continuum of water at 25 °C, with SMD18's radii for Br and I and at least 2 Å for each metal. Elements past Kr have def2's scalar-relativistic core potentials, and there is no other relativity, no spin–orbit coupling and no counterpoise correction. The second continuum is C-PCM, with 1.2 times the van der Waals radii (1.32 Å for H, and at least 2.4 Å for metals) and no surface tensions. The values in a vacuum are on the same structures. There most ions with two or more negative charges don't bind their last electrons, which only the basis holds in. CCSD(T) is a composite estimate of its basis limit in a vacuum, with ωB97M-V's solvation energy added: Hartree–Fock in quadruple zeta, MP2's correlation extrapolated from triple and quadruple zeta (both by PySCF), and Psi4's DLPNO-CCSD(T) less its local MP2 in triple zeta, with its normal cut-offs, but for a tight one on pairs and looser ones on triples. The bases are jun-cc-pV(n+d)Z for H, B to F and Al to Cl, cc-pwCVnZ for the d block, and aug-cc-pwCVnZ less its highest diffuse shell for the heavier p block, with core potentials from Cu on. The d block's outer cores and the heavier p block's d shells are correlated, and other cores are frozen. On 14 small reactions of ours, the local approximation was 0.014 eV (0.6% of their mean size) from canonical CCSD(T) on average, and at most 0.04 eV (3%), and bound every complex a little too weakly.", "charges_and_bond_orders": "Charges, Wiberg's bond orders (both in intrinsic atomic orbitals) and frontier levels are ωB97M-V's in SMD. Atoms are numbered by their lines in that point's own structure, and angles are in degrees.", "free_energies": "A free energy adds to each method's energy the zero-point and thermal terms of a rigid rotor and harmonic oscillator, with Grimme's free-rotor entropy for soft modes, at 1 mol/L. Each state is the lowest arrangement that was found for it, with no symmetry number or entropy of conformers, so values are for one bond. Changes of conformer and of hydrogen bonds, the moves of protons away from an intermediate's centre or within the reactants' and products' complexes, and a metal's uptake of water are all taken to be fast.", "barriers_and_rates": "The barrier is the largest rise in free energy along the path, from the separate reactants, their complex, or any intermediate that is reached before that rise's top. B3LYP-D4, with estimated thermal terms, judges which minima off the path are so reached. But where such a minimum seemed deep enough to raise the barrier, and its way in lay within about 30 kJ/mol of that top, ωB97M-V at 25 °C settles it for all methods. Every method's barrier is along the path that is lowest by ωB97M-V, which needn't be its own lowest. Rates are Eyring's, with no tunnelling or recrossing. The continuum is that of pure water at 25 °C at every temperature, which is a rough stand-in for a hot or concentrated bath, and its own entropy is counted in the energy. Bringing molecules together costs a gas's entropy here, so a barrier from the separate reactants probably grows too fast with temperature, by roughly 15 kJ/mol in 100 K, and these rates give no reliable activation energy."}, "known_errors": "These calculations missed their check against measurements, in every method. On 31 measured rates of molecules in water, ωB97M-V's barriers are 13 kJ/mol (17%) off on average, which is over a hundredfold in rate. It orders 49 of 53 clearly different pairs of molecules' rates rightly, but its differences are about as far off as the measured ones are large. Against 19 etch rates of Si, Ge and their compounds, each taken as one site's barrier, it's 27 kJ/mol (30%) off, and orders only 16 of 21 clear pairs rightly, so it doesn't predict selectivities. Its 22 activation energies are 30 kJ/mol (51%) too low on average. No molecule tested an oxidation, fluoride's attack on Si, or any bond of Si or Ge but Si–O, and nothing tested HfO₂, ZrO₂, a low-k film or any III–V compound but AlN. For Si–O bonds, ωB97M-V's barriers are 13 kJ/mol (19%) too high on average for four methylsiloxanes with H₃O⁺ and OH⁻, but 30 (30%) too low against six etch rates of silica. In our own tests, three new searches in place of the one, with an earlier and less thorough way of following them up, moved 102 barriers by 4 kJ/mol (6%) on average, 13 of them by over 10, and by at most 26. Converging and vibrating the structures again in a triple-zeta basis on every atom moved 21 smaller cases' barriers by 1.2 kJ/mol (1.4%) on average, and by at most 4. The forces leave out the grid's response. Adding it, on a finer grid, moved 34 structures' free energies by 0.3 kJ/mol on average (0.4% of a typical barrier), and by at most 3.", "separate_reactants": {"about": "The zero of every level is the cluster alone at 1 mol/L, and the etchant together with its waters at 1 mol/L, each in the continuum. That leaves out the coming together of H₃PO₄ and H₃O⁺ from a dilute bath, whose free energy is +10 kJ/mol by ωB97M-V at 1 mol/L, from three waters round each. The etchant's waters are arranged as in a further search, for forms with fewer hydrogen bonds, whose softer vibrations lower the free energy. ", "cluster": {"centre": "Si2", "centre's_charge": 1.96, "centre's_neighbours": [{"atoms": "Si2–O6", "group": "O(Si), which leaves", "length_ang": 1.619, "bond_order": 0.73, "charge": -1.02, "hydrogen_bonds_accepted": 0}, {"atoms": "Si2–O1", "group": "OH", "length_ang": 1.633, "bond_order": 0.76, "charge": -0.91, "hydrogen_bonds_accepted": 0, "angle_from_the_leaving_atom": 105}, {"atoms": "Si2–O3", "group": "OH", "length_ang": 1.636, "bond_order": 0.75, "charge": -0.91, "hydrogen_bonds_accepted": 0, "angle_from_the_leaving_atom": 112}, {"atoms": "Si2–O4", "group": "O(Si)", "length_ang": 1.619, "bond_order": 0.72, "charge": -1.02, "hydrogen_bonds_accepted": 0, "angle_from_the_leaving_atom": 111}], "highest_filled_eV": -11.099, "lowest_empty_eV": 0.637, "imaginary_modes_counted_as_real_per_cm": ["16i"]}, "etchant_with_its_waters": {"molecules": "H₄PO₄⁺ + 4 H₂O", "highest_filled_eV": -12.009, "imaginary_modes_counted_as_real_per_cm": ["22i"]}}, "mechanism": "associative: the centre takes a new group, and the bond breaks afterwards", "lowest_path_found": [{"point": "the reactants' complex", "molecules": "Si₃H₈O₄ + H₃PO₄ + H₃O⁺ + 3 H₂O", "free_energy_at_25_C_kJ_per_mol": {"ωB97M-V": 34.7, "PBE0-D3(BJ)": 25.2, "r²SCAN-D4": 27.7, "LC-ωPBE-D3(BJ)": 36.4, "ωB97M-V in C-PCM": 43.6}, "energy_without_thermal_terms_by_ωB97M-V_kJ_per_mol": -65.1, "centre": "Si2", "centre's_charge": 1.95, "centre's_neighbours": [{"atoms": "Si2–O6", "group": "O(Si), which leaves", "length_ang": 1.603, "bond_order": 0.76, "charge": -1.01, "hydrogen_bonds_accepted": 0}, {"atoms": "Si2–O1", "group": "OH", "length_ang": 1.647, "bond_order": 0.71, "charge": -0.88, "hydrogen_bonds_accepted": 1, "angle_from_the_leaving_atom": 107}, {"atoms": "Si2–O3", "group": "OH", "length_ang": 1.639, "bond_order": 0.73, "charge": -0.89, "hydrogen_bonds_accepted": 1, "angle_from_the_leaving_atom": 109}, {"atoms": "Si2–O4", "group": "O(Si)", "length_ang": 1.617, "bond_order": 0.74, "charge": -1.01, "hydrogen_bonds_accepted": 0, "angle_from_the_leaving_atom": 110}]}, {"point": "saddle 1", "what": "Between the two ends of its descents, Si2–O8 forms.", "unstable_mode_per_cm": "106i", "that_mode_mostly_changes": ["Si2–O8"], "free_energy_at_25_C_kJ_per_mol": {"ωB97M-V": 73.9, "PBE0-D3(BJ)": 75.7, "r²SCAN-D4": 73.5, "LC-ωPBE-D3(BJ)": 80.3, "ωB97M-V in C-PCM": 80.1}, "energy_without_thermal_terms_by_ωB97M-V_kJ_per_mol": -30.8, "centre": "Si2", "centre's_charge": 1.9, "centre's_neighbours": [{"atoms": "Si2–O6", "group": "O(Si), which leaves", "length_ang": 1.654, "bond_order": 0.68, "charge": -0.99, "hydrogen_bonds_accepted": 1}, {"atoms": "Si2–O1", "group": "OH", "length_ang": 1.652, "bond_order": 0.73, "charge": -0.88, "hydrogen_bonds_accepted": 1, "angle_from_the_leaving_atom": 117}, {"atoms": "Si2–O3", "group": "OH", "length_ang": 1.658, "bond_order": 0.72, "charge": -0.86, "hydrogen_bonds_accepted": 1, "angle_from_the_leaving_atom": 115}, {"atoms": "Si2–O4", "group": "O(Si)", "length_ang": 1.662, "bond_order": 0.66, "charge": -1.02, "hydrogen_bonds_accepted": 0, "angle_from_the_leaving_atom": 99}, {"atoms": "Si2–O8", "group": "O(P)", "length_ang": 2.267, "bond_order": 0.22, "charge": -1.0, "hydrogen_bonds_accepted": 0, "angle_from_the_leaving_atom": 83}]}, {"point": "intermediate 1", "what": "an adduct", "molecules": "Si₃H₁₁PO₈ + H₃O⁺ + 3 H₂O", "free_energy_at_25_C_kJ_per_mol": {"ωB97M-V": 67.2, "PBE0-D3(BJ)": 63.4, "r²SCAN-D4": 61.9, "LC-ωPBE-D3(BJ)": 67.9, "ωB97M-V in C-PCM": 68.9}, "energy_without_thermal_terms_by_ωB97M-V_kJ_per_mol": -37.5, "centre": "Si2", "centre's_charge": 1.88, "centre's_neighbours": [{"atoms": "Si2–O6", "group": "O(Si), which leaves", "length_ang": 1.676, "bond_order": 0.65, "charge": -1.0, "hydrogen_bonds_accepted": 1}, {"atoms": "Si2–O1", "group": "OH", "length_ang": 1.687, "bond_order": 0.67, "charge": -0.84, "hydrogen_bonds_accepted": 1, "angle_from_the_leaving_atom": 118}, {"atoms": "Si2–O3", "group": "OH", "length_ang": 1.686, "bond_order": 0.68, "charge": -0.86, "hydrogen_bonds_accepted": 1, "angle_from_the_leaving_atom": 118}, {"atoms": "Si2–O4", "group": "O(Si)", "length_ang": 1.709, "bond_order": 0.59, "charge": -1.02, "hydrogen_bonds_accepted": 0, "angle_from_the_leaving_atom": 93}, {"atoms": "Si2–O8", "group": "O(P)", "length_ang": 1.85, "bond_order": 0.43, "charge": -0.96, "hydrogen_bonds_accepted": 0, "angle_from_the_leaving_atom": 88}]}, {"point": "saddle 2", "what": "Between the two ends of its descents, H25 moves from O15 to O6.", "unstable_mode_per_cm": "551i", "that_mode_mostly_changes": ["O6–H25", "O15–H25"], "free_energy_at_25_C_kJ_per_mol": {"ωB97M-V": 79.0, "PBE0-D3(BJ)": 70.9, "r²SCAN-D4": 69.8, "LC-ωPBE-D3(BJ)": 75.4, "ωB97M-V in C-PCM": 90.9}, "energy_without_thermal_terms_by_ωB97M-V_kJ_per_mol": -26.5, "centre": "Si2", "centre's_charge": 1.88, "centre's_neighbours": [{"atoms": "Si2–O6", "group": "O(Si), which leaves", "length_ang": 1.834, "bond_order": 0.46, "charge": -0.91, "hydrogen_bonds_accepted": 1}, {"atoms": "Si2–O1", "group": "OH", "length_ang": 1.674, "bond_order": 0.69, "charge": -0.84, "hydrogen_bonds_accepted": 1, "angle_from_the_leaving_atom": 91}, {"atoms": "Si2–O3", "group": "OH", "length_ang": 1.682, "bond_order": 0.67, "charge": -0.85, "hydrogen_bonds_accepted": 2, "angle_from_the_leaving_atom": 90}, {"atoms": "Si2–O4", "group": "O(Si)", "length_ang": 1.643, "bond_order": 0.69, "charge": -1.0, "hydrogen_bonds_accepted": 0, "angle_from_the_leaving_atom": 89}, {"atoms": "Si2–O12", "group": "O(P)", "length_ang": 1.785, "bond_order": 0.5, "charge": -0.97, "hydrogen_bonds_accepted": 0, "angle_from_the_leaving_atom": 179}], "other_changing_bonds": [{"atoms": "O6–H25", "length_ang": 1.214, "bond_order": 0.41}, {"atoms": "O15–H25", "length_ang": 1.206, "bond_order": 0.42}]}, {"point": "intermediate 2", "what": "an adduct", "molecules": "Si₃H₁₁PO₈ + H₃O⁺ + 3 H₂O", "free_energy_at_25_C_kJ_per_mol": {"ωB97M-V": 78.4, "PBE0-D3(BJ)": 73.4, "r²SCAN-D4": 74.2, "LC-ωPBE-D3(BJ)": 76.8, "ωB97M-V in C-PCM": 86.1}, "energy_without_thermal_terms_by_ωB97M-V_kJ_per_mol": -30.0, "centre": "Si2", "centre's_charge": 1.88, "centre's_neighbours": [{"atoms": "Si2–O6", "group": "OH(Si), which leaves", "length_ang": 1.893, "bond_order": 0.41, "charge": -0.85, "hydrogen_bonds_accepted": 0}, {"atoms": "Si2–O1", "group": "OH", "length_ang": 1.666, "bond_order": 0.7, "charge": -0.85, "hydrogen_bonds_accepted": 1, "angle_from_the_leaving_atom": 90}, {"atoms": "Si2–O3", "group": "OH", "length_ang": 1.674, "bond_order": 0.68, "charge": -0.85, "hydrogen_bonds_accepted": 2, "angle_from_the_leaving_atom": 89}, {"atoms": "Si2–O4", "group": "O(Si)", "length_ang": 1.638, "bond_order": 0.7, "charge": -1.0, "hydrogen_bonds_accepted": 0, "angle_from_the_leaving_atom": 86}, {"atoms": "Si2–O12", "group": "O(P)", "length_ang": 1.761, "bond_order": 0.52, "charge": -0.97, "hydrogen_bonds_accepted": 0, "angle_from_the_leaving_atom": 179}]}, {"point": "saddle 3", "what": "Between the two ends of its descents, Si2–O6 breaks.", "unstable_mode_per_cm": "67i", "that_mode_mostly_changes": ["Si2–O6"], "free_energy_at_25_C_kJ_per_mol": {"ωB97M-V": 78.1, "PBE0-D3(BJ)": 75.9, "r²SCAN-D4": 77.4, "LC-ωPBE-D3(BJ)": 81.2, "ωB97M-V in C-PCM": 85.3}, "energy_without_thermal_terms_by_ωB97M-V_kJ_per_mol": -22.7, "note": "By ωB97M-V, with the thermal terms, it lies under a neighbouring minimum, and so is no barrier from that side.", "centre": "Si2", "centre's_charge": 1.92, "centre's_neighbours": [{"atoms": "Si2–O6", "group": "OH(Si), which leaves", "length_ang": 2.393, "bond_order": 0.16, "charge": -0.88, "hydrogen_bonds_accepted": 0}, {"atoms": "Si2–O1", "group": "OH", "length_ang": 1.632, "bond_order": 0.76, "charge": -0.86, "hydrogen_bonds_accepted": 1, "angle_from_the_leaving_atom": 80}, {"atoms": "Si2–O3", "group": "OH", "length_ang": 1.652, "bond_order": 0.71, "charge": -0.85, "hydrogen_bonds_accepted": 2, "angle_from_the_leaving_atom": 79}, {"atoms": "Si2–O4", "group": "O(Si)", "length_ang": 1.611, "bond_order": 0.75, "charge": -1.0, "hydrogen_bonds_accepted": 0, "angle_from_the_leaving_atom": 82}, {"atoms": "Si2–O12", "group": "O(P)", "length_ang": 1.687, "bond_order": 0.61, "charge": -0.96, "hydrogen_bonds_accepted": 0, "angle_from_the_leaving_atom": 173}]}, {"point": "the products' complex", "molecules": "Si₂H₇PO₇ + SiH₄O + H₃O⁺ + 3 H₂O", "free_energy_at_25_C_kJ_per_mol": {"ωB97M-V": 49.9, "PBE0-D3(BJ)": 40.6, "r²SCAN-D4": 43.9, "LC-ωPBE-D3(BJ)": 50.7, "ωB97M-V in C-PCM": 60.4}, "energy_without_thermal_terms_by_ωB97M-V_kJ_per_mol": -51.1, "centre": "Si2", "centre's_charge": 1.97, "centre's_neighbours": [{"atoms": "Si2–O6", "group": "OH(Si), which leaves", "length_ang": 3.677, "bond_order": 0, "charge": -0.87, "hydrogen_bonds_accepted": 2}, {"atoms": "Si2–O1", "group": "OH", "length_ang": 1.62, "bond_order": 0.78, "charge": -0.9, "hydrogen_bonds_accepted": 0}, {"atoms": "Si2–O3", "group": "OH", "length_ang": 1.629, "bond_order": 0.75, "charge": -0.9, "hydrogen_bonds_accepted": 1}, {"atoms": "Si2–O4", "group": "O(Si)", "length_ang": 1.602, "bond_order": 0.76, "charge": -1.01, "hydrogen_bonds_accepted": 0}, {"atoms": "Si2–O10", "group": "O(P)", "length_ang": 1.663, "bond_order": 0.64, "charge": -0.97, "hydrogen_bonds_accepted": 0}]}], "barrier": {"at_25_C_kJ_per_mol": {"ωB97M-V": 79.0, "PBE0-D3(BJ)": 75.9, "r²SCAN-D4": 77.4, "LC-ωPBE-D3(BJ)": 81.2, "ωB97M-V in C-PCM": 90.9}, "range_over_the_methods_kJ_per_mol": 15.0, "that_range_as_percent_of_ωB97M-V's_barrier": 19, "by_ωB97M-V_it_runs": "from the separate reactants to saddle 2", "its_parts_by_ωB97M-V_kJ_per_mol": {"energy_in_a_vacuum": 15.6, "the_continuum": -42.1, "zero_point_energy": 25.4, "thermal_enthalpy": -14.2, "minus_T_times_entropy": 94.3}, "the_same_rise_by_the_structures'_B3LYP-D4_kJ_per_mol": 70.2}, "rates": [{"celsius": 25, "barrier_by_ωB97M-V_kJ_per_mol": 79.0, "log10_of_the_rate_per_second_with_1_mol_per_L_of_etchant_with_its_parts_together": {"ωB97M-V": -1.0, "PBE0-D3(BJ)": -0.5, "r²SCAN-D4": -0.8, "LC-ωPBE-D3(BJ)": -1.4, "ωB97M-V in C-PCM": -3.1}}, {"celsius": 80, "barrier_by_ωB97M-V_kJ_per_mol": 94.7, "log10_of_the_rate_per_second_with_1_mol_per_L_of_etchant_with_its_parts_together": {"ωB97M-V": -1.1, "PBE0-D3(BJ)": -0.5, "r²SCAN-D4": -0.7, "LC-ωPBE-D3(BJ)": -1.3, "ωB97M-V in C-PCM": -2.9}}, {"celsius": 160, "barrier_by_ωB97M-V_kJ_per_mol": 117.4, "log10_of_the_rate_per_second_with_1_mol_per_L_of_etchant_with_its_parts_together": {"ωB97M-V": -1.2, "PBE0-D3(BJ)": -0.5, "r²SCAN-D4": -0.6, "LC-ωPBE-D3(BJ)": -1.1, "ωB97M-V in C-PCM": -2.7}}], "another_path": {"mechanism": "associative: the centre takes a new group, and the bond breaks afterwards", "points": ["the reactants' complex", {"point": "saddle 4", "what": "Between the two ends of its descents, Si2–O12 forms, H26 moves from O10 to O15 and H28 moves from O16 to O3.", "unstable_mode_per_cm": "146i", "that_mode_mostly_changes": ["Si2–O12"], "free_energy_at_25_C_kJ_per_mol": {"ωB97M-V": 83.3, "PBE0-D3(BJ)": 82.3, "r²SCAN-D4": 80.3, "LC-ωPBE-D3(BJ)": 83.9}, "energy_without_thermal_terms_by_ωB97M-V_kJ_per_mol": -7.8, "centre": "Si2", "centre's_charge": 1.92, "centre's_neighbours": [{"atoms": "Si2–O6", "group": "O(Si), which leaves", "length_ang": 1.609, "bond_order": 0.74, "charge": -1.01, "hydrogen_bonds_accepted": 0}, {"atoms": "Si2–O1", "group": "OH", "length_ang": 1.643, "bond_order": 0.74, "charge": -0.87, "hydrogen_bonds_accepted": 1, "angle_from_the_leaving_atom": 115}, {"atoms": "Si2–O3", "group": "OH₂", "length_ang": 1.734, "bond_order": 0.54, "charge": -0.73, "hydrogen_bonds_accepted": 0, "angle_from_the_leaving_atom": 99}, {"atoms": "Si2–O4", "group": "O(Si)", "length_ang": 1.61, "bond_order": 0.76, "charge": -1.0, "hydrogen_bonds_accepted": 0, "angle_from_the_leaving_atom": 119}, {"atoms": "Si2–O12", "group": "O(P)", "length_ang": 2.372, "bond_order": 0.18, "charge": -1.01, "hydrogen_bonds_accepted": 0, "angle_from_the_leaving_atom": 85}], "other_changing_bonds": [{"atoms": "O3–H28", "length_ang": 1.044, "bond_order": 0.61}, {"atoms": "O10–H26", "length_ang": 1.348, "bond_order": 0.3}, {"atoms": "O15–H26", "length_ang": 1.094, "bond_order": 0.53}, {"atoms": "O16–H28", "length_ang": 1.483, "bond_order": 0.21}]}, {"point": "intermediate 3", "what": "an adduct", "molecules": "Si₃H₁₁PO₈ + H₃O⁺ + 3 H₂O", "free_energy_at_25_C_kJ_per_mol": {"PBE0-D3(BJ)": 61.6, "r²SCAN-D4": 63.9, "LC-ωPBE-D3(BJ)": 63.3, "ωB97M-V in C-PCM": 78.7}, "energy_without_thermal_terms_by_ωB97M-V_kJ_per_mol": -39.9, "centre": "Si2", "centre's_charge": 1.89, "centre's_neighbours": [{"atoms": "Si2–O6", "group": "O(Si), which leaves", "length_ang": 1.632, "bond_order": 0.72, "charge": -1.01, "hydrogen_bonds_accepted": 0}, {"atoms": "Si2–O1", "group": "OH₂", "length_ang": 1.944, "bond_order": 0.37, "charge": -0.69, "hydrogen_bonds_accepted": 0, "angle_from_the_leaving_atom": 86}, {"atoms": "Si2–O3", "group": "OH", "length_ang": 1.678, "bond_order": 0.67, "charge": -0.84, "hydrogen_bonds_accepted": 2, "angle_from_the_leaving_atom": 122}, {"atoms": "Si2–O4", "group": "O(Si)", "length_ang": 1.632, "bond_order": 0.72, "charge": -1.01, "hydrogen_bonds_accepted": 0, "angle_from_the_leaving_atom": 120}, {"atoms": "Si2–O12", "group": "O(P)", "length_ang": 1.772, "bond_order": 0.51, "charge": -0.97, "hydrogen_bonds_accepted": 0, "angle_from_the_leaving_atom": 95}]}, {"point": "saddle 5", "what": "Between the two ends of its descents, H18 moves from O3 to O16.", "unstable_mode_per_cm": "451i", "that_mode_mostly_changes": ["O3–H18", "O16–H18"], "free_energy_at_25_C_kJ_per_mol": {"ωB97M-V": 82.2, "PBE0-D3(BJ)": 75.8, "r²SCAN-D4": 72.2, "LC-ωPBE-D3(BJ)": 77.5, "ωB97M-V in C-PCM": 96.0}, "energy_without_thermal_terms_by_ωB97M-V_kJ_per_mol": -13.7, "centre": "Si2", "centre's_charge": 1.88, "centre's_neighbours": [{"atoms": "Si2–O6", "group": "O(Si), which leaves", "length_ang": 1.772, "bond_order": 0.52, "charge": -0.97, "hydrogen_bonds_accepted": 1}, {"atoms": "Si2–O1", "group": "OH", "length_ang": 1.676, "bond_order": 0.69, "charge": -0.86, "hydrogen_bonds_accepted": 1, "angle_from_the_leaving_atom": 92}, {"atoms": "Si2–O3", "group": "OH", "length_ang": 1.692, "bond_order": 0.64, "charge": -0.79, "hydrogen_bonds_accepted": 1, "angle_from_the_leaving_atom": 91}, {"atoms": "Si2–O4", "group": "O(Si)", "length_ang": 1.651, "bond_order": 0.68, "charge": -1.01, "hydrogen_bonds_accepted": 0, "angle_from_the_leaving_atom": 91}, {"atoms": "Si2–O12", "group": "O(P)", "length_ang": 1.811, "bond_order": 0.48, "charge": -0.97, "hydrogen_bonds_accepted": 0, "angle_from_the_leaving_atom": 179}], "other_changing_bonds": [{"atoms": "O3–H18", "length_ang": 1.24, "bond_order": 0.38}, {"atoms": "O16–H18", "length_ang": 1.176, "bond_order": 0.45}]}, "intermediate 1", "saddle 2", "intermediate 2", "saddle 3", "the products' complex"], "barrier_at_25_C_kJ_per_mol": {"ωB97M-V": 83.3, "PBE0-D3(BJ)": 82.3, "r²SCAN-D4": 80.3, "LC-ωPBE-D3(BJ)": 83.9, "ωB97M-V in C-PCM": 96.0}}, "net_reaction": {"about": "That bond's reaction with the neutral reagent, between separate molecules in the continuum with no explicit water, each at 1 mol/L but for water, which is pure. Against eight measured equilibria, ωB97M-V's net reactions are 28 kJ/mol (109%) too favourable for the four in which HF replaces a borate's OH, and 6 (47%) off on average for the rest.", "smiles": "O=P(O)(O)O + O[Si](O)(O[SiH3])O[SiH3] >> O=P(O)(O)O[Si](O)(O)O[SiH3] + O[SiH3]", "free_energy_at_25_C_kJ_per_mol": {"ωB97M-V": 14.0, "PBE0-D3(BJ)": 14.1, "r²SCAN-D4": 15.2, "LC-ωPBE-D3(BJ)": 12.8, "CCSD(T)": 15.6, "ωB97M-V in C-PCM": 17.2}, "energy_without_thermal_terms_by_ωB97M-V_kJ_per_mol": 4.5}, "other_saddles_or_held_points": {"about": "These are the structures' own B3LYP-D4 energies, with no thermal terms, above the reactants' complex. None is on the paths above.", "list": [{"between": ["intermediate 1", "an adduct"], "is_a_saddle": true, "energy_kJ_per_mol": 60.1, "changing_bonds_ang": ["O–H 1.21", "O–H 1.21"]}, {"between": ["the reactants' complex", "intermediate 2"], "is_a_saddle": true, "energy_kJ_per_mol": 81.8, "changing_bonds_ang": ["Si–O 1.91", "O–H 1.23", "O–H 1.19"]}]}, "starts_in_the_search": 9924, "series": ["Si–OSiH₃, with OH or OSiH₃ on the centre, in which what changes is the number of OSiH₃ groups on the centre", "Si(OSiH₃)–OSiH₃, with OH or F on the centre, in which what changes is the number of F groups on the centre", "Si(OSiH₃)(OH)₂–OSiH₃ with each etchant"], "structures_ang": {"the separate cluster": ["O -2.441 0.734 0.450", "Si -0.810 0.674 0.385", "O -0.113 2.071 0.872", "O -0.294 0.429 -1.129", "Si 0.935 0.482 -2.228", "O -0.396 -0.566 1.340", "Si 0.429 -1.984 1.510", "H -2.897 1.464 0.005", "H -0.295 2.407 1.763", "H 0.892 1.777 -2.947", "H 2.237 0.339 -1.533", "H 0.745 -0.633 -3.183", "H 1.373 -1.848 2.644", "H 1.174 -2.278 0.263", "H -0.540 -3.069 1.789"], "the reactants' complex": ["O 0.965 -0.760 -0.527", "Si 1.388 0.313 0.649", "O 0.128 0.572 1.665", "O 2.660 -0.248 1.475", "Si 3.516 -1.529 2.065", "O 1.760 1.690 -0.082", "Si 1.559 3.236 -0.616", "O -2.104 -0.402 -2.865", "P -1.053 0.648 -3.016", "O 0.413 0.118 -2.905", "O -0.989 1.295 -4.451", "O -1.242 1.847 -2.026", "O -2.798 -1.086 -0.509", "O -2.140 1.262 0.375", "O -0.851 -2.520 0.417", "O -0.501 -1.705 2.997", "H 0.349 -1.497 -0.272", "H -0.132 -0.184 2.253", "H 2.735 -2.188 3.139", "H 4.791 -1.010 2.608", "H 3.780 -2.498 0.975", "H 0.276 3.779 -0.116", "H 1.587 3.243 -2.094", "H 2.682 4.048 -0.093", "H -1.615 1.646 -1.110", "H 0.656 -0.257 -1.995", "H -1.832 1.649 -4.788", "H -2.078 -1.709 -0.143", "H -2.552 -0.887 -1.487", "H -2.658 -0.193 -0.049", "H -1.349 1.113 0.956", "H -2.724 1.888 0.831", "H -0.773 -2.403 1.397", "H -0.835 -3.474 0.241", "H 0.241 -2.082 3.498", "H -1.258 -1.718 3.604"], "saddle 1": ["O -1.679 -0.360 1.033", "Si -1.412 -0.691 -0.563", "O -1.121 -2.253 -1.037", "O -2.955 -0.473 -1.140", "Si -4.484 -0.180 -0.616", "O -0.632 0.473 -1.443", "Si -1.312 1.547 -2.531", "O 0.651 -0.981 0.331", "P 1.746 -1.977 0.153", "O 1.228 -3.323 -0.463", "O 2.886 -1.425 -0.776", "O 2.434 -2.428 1.484", "O -0.445 2.181 1.656", "O 2.044 1.786 1.270", "O 2.066 1.021 -1.211", "O 3.115 -0.178 2.725", "H -0.978 -0.692 1.617", "H -1.855 -2.677 -1.510", "H -4.544 1.098 0.135", "H -4.954 -1.280 0.262", "H -5.359 -0.092 -1.808", "H -2.345 2.374 -1.870", "H -1.885 0.826 -3.688", "H -0.191 2.405 -2.977", "H -0.995 1.388 1.485", "H 0.295 -3.171 -0.794", "H 2.706 -0.478 -1.068", "H -0.674 2.470 2.553", "H 1.105 0.826 -1.343", "H 4.074 -0.032 2.792", "H 2.418 1.037 1.828", "H 1.037 1.907 1.476", "H 2.117 1.522 0.291", "H 2.339 1.627 -1.917", "H 2.790 -0.154 3.641", "H 2.769 -1.647 2.021"], "intermediate 1": ["O -1.531 0.374 0.859", "Si -1.085 -0.425 -0.558", "O -1.173 -2.100 -0.731", "O -2.567 -0.114 -1.350", "Si -4.160 -0.358 -1.572", "O -0.195 0.430 -1.692", "Si -0.769 1.179 -3.066", "O 0.488 -0.732 0.365", "P 1.543 -1.797 0.542", "O 1.212 -3.043 -0.340", "O 2.937 -1.240 0.150", "O 1.637 -2.323 1.998", "O 0.196 1.446 2.431", "O 1.936 2.562 0.960", "O 2.448 0.893 -1.175", "O 1.474 -0.455 3.806", "H -2.386 0.828 0.822", "H -1.902 -2.437 -1.273", "H -4.940 0.158 -0.416", "H -4.452 -1.809 -1.727", "H -4.591 0.354 -2.801", "H 0.438 1.748 -3.714", "H -1.704 2.279 -2.745", "H -1.401 0.213 -3.992", "H -0.496 1.001 1.821", "H 0.249 -2.970 -0.628", "H 2.874 -0.404 -0.445", "H 0.651 0.730 2.965", "H 1.509 0.733 -1.450", "H 0.990 -0.746 4.599", "H 2.755 2.736 1.449", "H 0.919 1.889 1.827", "H 2.198 2.002 0.189", "H 2.939 1.152 -1.970", "H 2.333 -0.134 4.130", "H 1.625 -1.621 2.730"], "saddle 2": ["O 0.876 1.122 -0.442", "Si -0.497 0.195 -0.687", "O -0.660 -1.238 0.177", "O -1.648 0.670 -1.759", "Si -3.055 1.536 -1.717", "O 0.336 -0.711 -2.046", "Si -0.183 -0.773 -3.644", "O -0.690 1.574 3.067", "P -1.663 0.945 2.129", "O -1.898 -0.593 2.402", "O -3.062 1.644 2.358", "O -1.287 1.083 0.646", "O 3.151 0.048 2.619", "O 1.944 -1.988 1.233", "O 2.332 -1.910 -1.389", "O 1.599 1.931 1.929", "H 1.610 0.969 -1.057", "H -0.573 -2.060 -0.329", "H -3.997 0.955 -0.730", "H -3.641 1.451 -3.073", "H -2.787 2.953 -1.377", "H -0.192 0.574 -4.250", "H -1.510 -1.414 -3.745", "H 0.828 -1.616 -4.325", "H 1.347 -1.311 -1.741", "H -1.508 -1.132 1.658", "H -3.792 1.299 1.813", "H 3.133 -0.136 3.572", "H 2.752 -0.747 2.185", "H 0.726 1.832 2.453", "H 1.991 -2.868 1.643", "H 0.991 -1.770 1.186", "H 3.124 -1.388 -1.605", "H 2.299 -1.992 -0.387", "H 1.357 1.684 0.975", "H 2.243 1.184 2.259"], "intermediate 2": ["O 0.844 1.112 -0.409", "Si -0.534 0.198 -0.614", "O -0.646 -1.257 0.205", "O -1.678 0.644 -1.699", "Si -3.106 1.484 -1.674", "O 0.294 -0.708 -2.056", "Si -0.269 -0.734 -3.658", "O -0.701 1.535 3.134", "P -1.673 0.895 2.205", "O -1.876 -0.649 2.464", "O -3.081 1.566 2.445", "O -1.311 1.052 0.716", "O 3.104 0.076 2.710", "O 1.962 -1.952 1.291", "O 2.362 -1.963 -1.419", "O 1.575 1.945 1.975", "H 1.570 0.971 -1.036", "H -0.566 -2.073 -0.312", "H -4.036 0.892 -0.684", "H -3.679 1.372 -3.034", "H -2.860 2.907 -1.345", "H -0.292 0.635 -4.207", "H -1.594 -1.379 -3.719", "H 0.736 -1.556 -4.368", "H 1.180 -1.238 -1.823", "H -1.484 -1.181 1.718", "H -3.810 1.214 1.902", "H 2.756 -0.706 2.209", "H 4.018 0.199 2.409", "H 0.710 1.829 2.505", "H 1.992 -2.818 1.727", "H 1.012 -1.739 1.197", "H 3.166 -1.468 -1.647", "H 2.344 -2.010 -0.429", "H 1.334 1.701 1.025", "H 2.237 1.204 2.297"], "saddle 3": ["O 0.796 1.200 -0.606", "Si -0.487 0.205 -0.441", "O -0.298 -1.296 0.224", "O -1.622 0.310 -1.579", "Si -3.208 0.694 -1.858", "O 0.694 -0.918 -2.194", "Si 0.142 -1.177 -3.740", "O -0.871 0.918 3.431", "P -1.756 0.551 2.299", "O -2.115 -0.983 2.215", "O -3.131 1.290 2.471", "O -1.173 0.946 0.910", "O 1.697 0.801 3.083", "O 2.101 -1.351 1.667", "O 2.962 -1.649 -1.080", "O 2.079 2.615 1.355", "H 1.369 1.043 -1.372", "H -0.117 -2.023 -0.394", "H -3.938 0.736 -0.568", "H -3.778 -0.349 -2.738", "H -3.269 2.015 -2.521", "H -1.092 -1.994 -3.696", "H 1.193 -1.892 -4.503", "H -0.150 0.124 -4.384", "H 1.594 -1.233 -1.875", "H -1.525 -1.476 1.595", "H -3.793 1.119 1.775", "H 1.888 -0.061 2.576", "H 0.698 0.822 3.266", "H 1.881 1.579 2.418", "H 2.327 -2.135 2.194", "H 1.200 -1.514 1.314", "H 3.701 -1.056 -1.292", "H 2.801 -1.523 -0.120", "H 1.617 3.439 1.572", "H 1.585 2.222 0.596"], "the products' complex": ["O -0.896 -0.675 -3.635", "Si -0.744 -0.635 -2.023", "O 0.136 0.637 -1.512", "O -0.118 -2.031 -1.548", "Si -0.031 -3.352 -0.559", "O 2.102 0.005 0.217", "Si 3.321 -1.101 -0.069", "O -2.052 -1.067 1.062", "P -2.907 -0.410 0.048", "O -2.273 -0.457 -1.393", "O -3.271 1.087 0.306", "O -4.287 -1.156 -0.044", "O 0.209 2.445 1.967", "O -1.221 2.633 -0.198", "O 0.221 -0.136 2.099", "O 2.525 2.661 0.934", "H -1.158 0.121 -4.123", "H 0.923 0.461 -0.930", "H -1.391 -3.882 -0.318", "H 0.608 -2.970 0.720", "H 0.794 -4.366 -1.251", "H 2.864 -2.142 -1.019", "H 3.728 -1.732 1.208", "H 4.441 -0.341 -0.665", "H 1.453 -0.157 0.960", "H -2.528 1.751 0.124", "H -4.937 -0.794 -0.673", "H -0.390 2.617 1.167", "H 1.170 2.616 1.623", "H 0.166 1.435 2.119", "H -1.352 3.481 -0.653", "H -0.690 2.056 -0.800", "H 0.385 -0.576 2.947", "H -0.627 -0.511 1.736", "H 3.266 2.755 1.554", "H 2.560 1.729 0.618"], "saddle 4": ["O -0.239 -1.644 0.474", "Si -0.542 -0.398 -0.552", "O 0.105 -1.122 -1.988", "O -2.044 -0.154 -1.078", "Si -3.511 0.470 -0.621", "O 0.461 0.854 -0.432", "Si 1.027 2.284 -1.028", "O -0.938 2.833 1.530", "P -0.880 1.466 2.359", "O 0.498 1.242 2.927", "O -1.793 1.697 3.651", "O -1.476 0.420 1.469", "O 2.509 -1.706 0.790", "O -1.178 -2.931 -3.224", "O 2.629 0.616 1.914", "O 2.602 -1.489 -1.970", "H -0.590 -1.480 1.366", "H -0.422 -1.857 -2.485", "H -4.368 0.367 -1.826", "H -4.114 -0.329 0.467", "H -3.389 1.890 -0.234", "H 1.754 2.989 0.047", "H -0.099 3.107 -1.524", "H 1.955 1.994 -2.147", "H -0.512 3.589 1.969", "H 1.652 0.881 2.331", "H -2.737 1.823 3.456", "H 1.133 -1.302 -2.038", "H 2.926 -2.431 1.283", "H 1.543 -1.899 0.774", "H -1.595 -3.556 -2.608", "H -1.910 -2.562 -3.745", "H 3.281 0.606 2.637", "H 2.606 -0.320 1.503", "H 2.779 -1.655 -1.013", "H 2.878 -2.296 -2.433"], "intermediate 3": ["O 0.045 0.412 -2.620", "Si -0.663 -0.309 -0.960", "O 0.772 -1.172 -0.856", "O -0.681 1.209 -0.361", "Si -1.028 2.001 1.046", "O -1.910 -0.836 -1.870", "Si -3.366 -1.598 -1.694", "O -0.577 -1.497 2.954", "P -0.903 -2.079 1.630", "O 0.247 -2.993 1.036", "O -2.144 -3.041 1.833", "O -1.257 -1.052 0.536", "O 1.615 2.500 -2.323", "O 2.635 -0.177 0.872", "O 1.824 -0.348 3.248", "O 2.844 2.247 0.146", "H -0.634 0.614 -3.285", "H 1.307 -1.228 -1.664", "H -0.891 3.448 0.763", "H -2.413 1.707 1.481", "H -0.076 1.612 2.109", "H -3.172 -2.949 -1.113", "H -4.256 -0.803 -0.817", "H -3.958 -1.715 -3.045", "H 1.954 -0.593 0.281", "H 0.673 -2.568 0.251", "H -2.433 -3.537 1.046", "H 0.917 -0.754 3.195", "H 1.100 3.323 -2.378", "H 2.289 2.579 -3.019", "H 2.704 0.821 0.595", "H 1.688 0.540 3.616", "H 2.290 -0.232 1.862", "H 0.644 1.220 -2.542", "H 2.387 2.383 -0.719", "H 2.424 2.864 0.765"], "saddle 5": ["O 0.653 1.741 -0.915", "Si 0.329 0.114 -0.681", "O 0.431 -0.538 0.877", "O 0.022 -0.903 -1.945", "Si 0.925 -1.798 -2.998", "O -1.404 0.425 -0.472", "Si -2.654 -0.391 -1.210", "O 4.141 0.094 0.630", "P 3.463 0.471 -0.643", "O 4.424 0.046 -1.830", "O 3.233 2.027 -0.789", "O 2.102 -0.203 -0.863", "O -2.000 2.211 1.159", "O -3.256 0.988 3.019", "O -1.593 -1.193 2.380", "O 2.415 -1.233 2.066", "H -3.163 1.360 3.912", "H 1.445 -0.923 1.477", "H -0.035 -2.432 -3.933", "H 1.684 -2.855 -2.289", "H 1.859 -0.941 -3.766", "H -2.574 -1.848 -0.958", "H -2.703 -0.123 -2.665", "H -3.887 0.141 -0.582", "H 2.251 2.211 -0.873", "H 4.098 0.256 -2.723", "H -1.765 1.452 0.452", "H -2.551 2.886 0.724", "H -2.547 1.786 1.917", "H 2.554 -2.191 1.967", "H -4.211 0.884 2.874", "H -0.406 -0.730 1.410", "H -2.224 -0.480 2.620", "H -2.136 -1.888 1.976", "H 3.178 -0.772 1.585", "H -0.098 2.351 -0.910"]}, "run_times": ["search by a learned potential (OrbMol-v2) plus a model of solvation (36 atoms): 809 s on 32 vCPUs (AMD EPYC).", "convergence of saddles, with the descents to their ends, by B3LYP-D4 in C-PCM water, in PySCF, 7 runs (36 atoms): 765 to 2,425 s each on 16 vCPUs (AMD EPYC).", "relaxation of the lowest candidates by B3LYP-D4 in C-PCM water, in PySCF, 6 runs (36 atoms): 128 to 1,176 s each on 16 vCPUs (AMD EPYC, Intel Xeon).", "vibrations by B3LYP-D4 in C-PCM water, in PySCF, 20 runs (36 atoms): 703 to 1,517 s each on 32 vCPUs (AMD EPYC, Intel Xeon).", "def2-TZVPD single points in PySCF, in four functionals in SMD water, and in ωB97M-V also in C-PCM and a vacuum, 13 runs (36 atoms): 1,010 to 1,533 s each on 8 vCPUs (AMD EPYC, Intel Xeon).", "search by a learned potential (OrbMol-v2) plus a model of solvation, 4 runs (15 to 21 atoms): 133 to 1,065 s each on 16 vCPUs (AMD EPYC, Intel Xeon).", "relaxation of the lowest candidates by B3LYP-D4 in C-PCM water, in PySCF, 3 runs (6 to 15 atoms): 17 to 315 s each on 4 vCPUs (AMD EPYC, Intel Xeon).", "vibrations by B3LYP-D4 in C-PCM water, in PySCF, 4 runs (15 to 21 atoms): 145 to 357 s each on 16 vCPUs (AMD EPYC, Intel Xeon).", "relaxation of the lowest candidates by B3LYP-D4 in C-PCM water, in PySCF, 3 runs (17 to 21 atoms): 169 to 338 s each on 8 vCPUs (AMD EPYC).", "def2-TZVPD single points in PySCF, in four functionals in SMD water, and in ωB97M-V also in C-PCM and a vacuum, 6 runs (6 to 21 atoms): 39 to 501 s each on 4 vCPUs (AMD EPYC, Intel Xeon).", "search by a learned potential (OrbMol-v2) plus a model of solvation, 2 runs (6 to 8 atoms): 18 to 161 s each on 4 vCPUs (AMD EPYC).", "vibrations by B3LYP-D4 in C-PCM water, in PySCF, 2 runs (6 to 8 atoms): 21 to 79 s each on 4 vCPUs (AMD EPYC)."]}